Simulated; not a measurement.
{"formula": "Rb2BaPa2O7", "space_group": "I4/mmm", "property": "refractive index and optical absorption", "method": {"name": "r²SCAN by independent particles, moved to HSE06's gap, without excitons, local fields, phonons or spin–orbit coupling", "program": "dft", "known_error": "In our tests on 54 crystals with direct gaps over 1.2 eV, it missed the refractive index measured below the gap by 3% on average, while Abbe numbers were about a quarter too high, and absorption near the edge was often only half the measured."}, "notes": ["If p, d or f levels of Pa form a band edge, spin–orbit coupling mixes them, which can brighten a weak or forbidden transition, though not one that parity forbids. r²SCAN misplaces the f levels of Pa, so the transitions from or to them are unreliable.", "The onsets share the error of HSE06's gap. In our three tests on gaps that end in an empty f level, HSE06 without spin–orbit coupling lay 0 to 1.1 eV above the measured optical gap.", "Coordinates of k are in the reciprocal axes of the conventional cell.", "The remaining notes are on the crystal's structure and ground state.", "Few compounds of Pa have been made, so a missing competing phase is likelier than usual.", "Where empty 5f levels set the gap, that in r²SCAN can be far narrower than a hybrid functional's, and we haven't tested it against measurement.", "With spin–orbit coupling a gap in r²SCAN is usually too narrow, so it needn't be nearer the real one than the gap without."], "caution": "Some of these results are doubtful; see the notes after them.", "values": {"refractive_index_at_long_wavelengths": 1.86, "electronic_permittivity": 3.46, "refractive_index_at_589_nm": 1.89, "refractive_index_at_589_nm_by_polarisation": {"across c": 1.87, "along c": 1.92}, "birefringence_at_long_wavelengths": 0.047, "birefringence_at_589_nm": 0.048, "abbe_number": 40, "onset_of_direct_absorption_at_1_per_μm_eV": 5.44, "onset_above_band_gap_eV": 0.45, "onset_of_direct_absorption_at_10_per_μm_eV": 5.98, "direct_absorption_at_589_nm_per_μm": 0, "efficiency_of_an_ideal_solar_cell_0.5_μm_thick_by_direct_absorption_percent": 0.0}, "structure": {"cell": {"a": 4.419, "c": 23.03}, "sites": [["Rb", "4e", 0, 0, 0.1938], ["Ba", "2a", 0, 0, 0], ["Pa", "4e", 0, 0, 0.4035], ["O", "2b", 0, 0, 0.5], ["O", "4e", 0, 0, 0.3162], ["O", "8g", 0, 0.5, 0.0858]], "relaxed_in": "r²SCAN", "starting_structure": "a calculated one from the Alexandria database"}, "ground_state": {"method": "r²SCAN", "program": "dft", "energy_above_hull_meV_per_atom": 0, "magnetic_order": "none"}, "notes_on_the_results": {"notes": ["Every transition is moved up by 1.50 eV, which makes the least direct gap 4.98 eV, as in HSE06. That is also its band gap.", "The transition across r²SCAN's least direct gap, at the zone-boundary point k = (0, 0, 1), is forbidden or nearly so: its Kane energy 2|p|²/m is under 0.01 eV. The first transition at that point whose mean Kane energy is 1 eV or more lies 2.41 eV higher.", "Direct absorption that is under 1 per μm, but can still matter in a thick piece, begins at the least direct gap of 4.98 eV.", "The polarisations' onsets lie close together: their spread, from where one reaches 1 per μm to where all do, is 0.03 eV.", "Up to 12 eV, the mean ε₂, smoothed by 0.1 eV, has peaks of 3.2 at 6.7 eV, 4.3 at 8.7 eV and 4.7 at 9.5 eV.", "Spin–orbit coupling, which is left out, narrows the least direct gap by 0.44 eV, and may move the onsets by as much."]}, "run_times": {"this_property": ["HSE06 single point with band energies (12 atoms, 25 k-points, bands at 4 k-points): 50 s on 16 vCPUs (Intel Xeon).", "r²SCAN single point with independent-particle optics (12 atoms, 100 k-points, 50-point k-mesh for the optics, 122 bands, k·p interpolation between the k-points): 66 s on 4 vCPUs (Intel Xeon).", "r²SCAN single point with independent-particle optics (12 atoms, 100 k-points, 1 k-point for the optics, 51 empty bands): 16 s on 4 vCPUs (Intel Xeon).", "Together these used 19 vCPU-minutes."]}}